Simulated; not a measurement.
{"film": "amorphous As₂Se₃", "guest": "Ti", "method": "Plane-wave PAW DFT in our DFT code, at Γ, in fixed periodic cells with one added atom of the guest. Many starts were proposed by a learned potential, and r²SCAN found every structure here, with a cutoff of 330 eV, coarse grids and a held total spin. Energies are single points at those structures, with a free spin and the program's search for lower electronic states, in r²SCAN, r²SCAN+rVV10 and PBEsol at 570 eV, and in HSE06 and DD-PBE0 at 510 eV. (The cutoffs are smooth, and the program's warnings quote their upper ends, 10% higher.) Another method may prefer another site, spin or path than r²SCAN's. DD-PBE0 is PBE0 with 1/ε∞ of exact exchange, here 0.13. A full shell with a wide gap was tested for a magnetic state only in r²SCAN. There is no spin–orbit coupling, and no thermal or zero-point term. A cell's highest filled and lowest empty Kohn–Sham levels are given where they lie at the guest, shifted for its images, which can put them outside the gap.", "cells": "The film is modelled by 6 periodic cells, with no surface, which were chosen from 10 for a low energy and a wide gap. First a learned NEP potential quenched them from the melt at a median rate of about 0.5 K/ps under 0.3 GPa, and the learned PET-MAD-S 1.6 annealed those. r²SCAN, in an earlier build of our DFT code, then aged each by keeping whichever of over 100 local disturbances lowered it, and r²SCAN+rVV10 relaxed it to zero stress. This record uses 2 of them.", "check_against_measurements": "We found no measured energy of solution or charge level to check these against. The charges missed their comparison: cells with Cu, Ag or Au are stablest at −1 at mid-gap, while tracers of all three drift as about +1 in the real glass. In HSE06, +1 lies under 0.1 eV higher (4% of the gap or less). The guest's Bader charge is nearly the same at both, so the glass holds the two further electrons. Ten ions' bonds in silica, two silicate glasses and As₂Se₃ were a mean of 3.7% from those in X-ray absorption, and mostly too long, which missed our mark of 3%. The measured ions have compensating charges nearby, which these lack, and six are in a glass of another composition.", "known_errors": "Cells scatter by a median 0.14 eV, and in 10 trials another seed's first search moved the stablest energy by a mean of 0.15 eV (each about 6% of a typical one), and at worst by 0.65 eV. In cells four times as large, 9 energies at charge +1 moved by a mean of 0.02 eV (about 1%), 16 at +2 by 0.10 eV (2%), and 10 at higher charges by 0.25 eV (5%), and at worst by 0.53 eV. About a tenth of charged sites have a potential that is centred away from the guest, and can be further off. VASP's r²SCAN, at the same structures, differed from 21 energies of solution by a mean of 0.04 eV (1.5%). A search twice as hard found a site over 0.1 eV lower for 16 of 81 charges, and ended that much higher for 3. Real films have rarer and deeper sites, and other defects, than a few small cells do, and their density may differ.", "film_alone": {"atoms_in_a_cell": {"As": 42, "Se": 63}, "density_g_per_cm3": 4.47, "r²SCAN_permittivity_at_Γ_as_a_median_of_three_cells": {"static": 10.57, "optical": 7.47}, "gap_at_Γ_eV": {"r²SCAN": 1.52, "r²SCAN+rVV10": 1.5, "PBEsol": 1.23, "HSE06": 2.0, "DD-PBE0": 2.0}, "flaws_summed_over_these_cells": {"As with 4 bonds": 1, "Se with 3 bonds": 2, "Se with 1 bonds": 1}}, "definitions": "An energy of solution is that of moving one atom from its own crystal (hcp Ti, relaxed in each semilocal method on a dense mesh), or from the vacuum, to the lowest site found in a cell. Any electrons go to or from the middle of that method's gap. A real contact sets another Fermi level, and each eV higher adds the charge × 1 eV, so a negative energy needn't mean that the metal dissolves. A charge is the whole cell's, and needn't be the guest's oxidation state. Its images are corrected by Kumagai and Oba's scheme. Charges from 0 to +4 were tried. A learned potential relaxed over 100 starts in a cell, in its voids and its bonds, and at each charge r²SCAN relaxed the lowest few and some others. The guest replaces no atom, so a slow reaction with the film could end lower. A charge has values only if r²SCAN leaves no loose electron, hole or spin in the film in at least half of the cells, though the film's own bonds may take up or give a pair of electrons. A level under 0 or over the gap lies in a band. Two of the film's atoms count as bonded up to 0.33 Å over their covalent radii's sum, unless both are Si, Ge, B or P and they share two or more N, O or C neighbours. A bond is listed as broken or made only if their distance also changes by over 0.5 Å, and a metal's contacts with metals, Si or Ge aren't listed.", "stablest_charge_at_mid-gap": {"r²SCAN": "0", "r²SCAN+rVV10": "0", "PBEsol": "0", "HSE06": "0", "DD-PBE0": "0"}, "its_mean_energy_of_solution_eV": {"from_its_crystal": {"r²SCAN": -3.12, "r²SCAN+rVV10": -3.2, "PBEsol": -3.02}, "from_the_free_atom": {"r²SCAN": -7.76, "r²SCAN+rVV10": -8.08, "PBEsol": -8.84, "HSE06": -7.04, "DD-PBE0": -7.52}}, "references'_moments_μB": {"the_free_atom": {"r²SCAN": 4.0, "r²SCAN+rVV10": 4.0, "PBEsol": 4.0, "HSE06": 2.0, "DD-PBE0": 4.0}}, "mean_charge_levels_over_the_valence_edge_eV": {"r²SCAN": {"+4/+2": -0.14, "+2/0": 0.1}, "r²SCAN+rVV10": {"+4/+2": -0.15, "+2/0": 0.09}, "PBEsol": {"+4/+2": -0.17, "+2/0": 0.02}, "HSE06": {"+4/+2": 0.08, "+2/0": 0.42}, "DD-PBE0": {"+4/+2": 0.12, "+2/0": 0.41}}, "methods_agree_on": {"the_stablest_charge": true, "the_sign_from_its_crystal": true, "the_sign_from_the_free_atom": true}, "by_charge": {"0": {"mean_from_its_crystal_eV": {"r²SCAN": -3.12, "r²SCAN+rVV10": -3.2, "PBEsol": -3.02}, "mean_from_the_free_atom_eV": {"r²SCAN": -7.76, "r²SCAN+rVV10": -8.08, "PBEsol": -8.84, "HSE06": -7.04, "DD-PBE0": -7.52}, "r²SCAN_lowest_sites": {"cell 1": {"from_its_crystal_eV": -2.83, "film's_bonds_changed": {"broken": {"As–Se": 6, "Se–Se": 1}, "made": {"As–Se": 3, "As–As": 1}}, "neighbours_Å": "Se 2.40, Se 2.42, Se 2.45, Se 2.46, Se 2.87", "guest's_Bader_charge_e": 1.67, "cell's_moment_μB": 0, "lowest_empty_level": {"over_the_film's_valence_edge_eV": 1.37, "share_on_the_guest": 0.44}, "atoms_within_3.6_Å_of_the_guest_xyz": "Se 1.91 1.36 0.52; Se 0.67 -2.31 -0.17; Se -2.22 0.84 0.59; Se -0.06 0.58 -2.40; Se 0.27 0.24 2.85; As 1.56 2.19 -1.72; As -2.83 1.45 -1.61; As -1.54 -3.22 -0.30"}, "cell 2": {"from_its_crystal_eV": -3.4, "film's_bonds_changed": {"broken": {"As–Se": 14, "Se–Se": 1}, "made": {"As–Se": 13, "As–As": 1}}, "neighbours_Å": "Se 2.37, Se 2.45, Se 2.49, Se 2.55, Se 2.60", "guest's_Bader_charge_e": 1.67, "cell's_moment_μB": 0, "atoms_within_3.6_Å_of_the_guest_xyz": "Se -1.92 -0.66 1.23; Se 1.70 -1.14 1.35; Se 0.74 2.28 0.66; Se -1.01 1.28 -1.97; Se 0.64 -1.79 -1.78; As -0.21 -1.87 2.58; As -3.17 0.54 -1.31"}}}, "+2": {"mean_from_its_crystal_eV": {"r²SCAN": -1.79, "r²SCAN+rVV10": -1.87, "PBEsol": -1.82}, "mean_from_the_free_atom_eV": {"r²SCAN": -6.43, "r²SCAN+rVV10": -6.75, "PBEsol": -7.65, "HSE06": -5.87, "DD-PBE0": -6.35}, "r²SCAN_lowest_sites": {"cell 1": {"from_its_crystal_eV": -1.57, "charge_correction_in_that_eV": 0.51, "film's_bonds_changed": {"broken": {"As–Se": 1}}, "neighbours_Å": "Se 2.38, Se 2.43, Se 2.51, As 2.53, Se 2.68, As 2.94", "guest's_Bader_charge_e": 1.6, "cell's_moment_μB": 0, "lowest_empty_level": {"over_the_film's_valence_edge_eV": 0.81, "share_on_the_guest": 0.55}, "atoms_within_3.6_Å_of_the_guest_xyz": "Se -0.71 -1.58 -1.63; Se 1.92 -1.23 0.85; Se -1.76 0.60 1.69; As 0.03 2.16 -1.30; Se 1.36 2.19 0.73; As -2.24 1.88 -0.35; As -2.67 -0.21 -1.74; As -0.18 2.36 2.60"}, "cell 2": {"from_its_crystal_eV": -2.0, "charge_correction_in_that_eV": 0.5, "film's_bonds_changed": {"broken": {"As–Se": 3, "Se–Se": 1}, "made": {"As–Se": 4}}, "neighbours_Å": "Se 2.46, Se 2.46, Se 2.50, Se 2.63, Se 2.74, Se 2.75", "guest's_Bader_charge_e": 1.71, "cell's_moment_μB": 0, "lowest_empty_level": {"over_the_film's_valence_edge_eV": 0.57, "share_on_the_guest": 0.55}, "atoms_within_3.6_Å_of_the_guest_xyz": "Se 1.90 -1.56 -0.11; Se -1.59 -1.78 -0.61; Se 0.23 1.58 -1.91; Se -0.24 -0.52 2.57; Se -2.19 1.50 0.67; Se 1.76 1.80 1.10; As 3.44 0.03 0.70"}}}, "+4": {"mean_from_its_crystal_eV": {"r²SCAN": 0.02, "r²SCAN+rVV10": -0.07, "PBEsol": -0.25}, "mean_from_the_free_atom_eV": {"r²SCAN": -4.63, "r²SCAN+rVV10": -4.95, "PBEsol": -6.07, "HSE06": -4.03, "DD-PBE0": -4.58}, "r²SCAN_lowest_sites": {"cell 1": {"from_its_crystal_eV": 0.27, "charge_correction_in_that_eV": 1.53, "film's_bonds_changed": {"broken": {"As–Se": 4}, "made": {"As–Se": 2, "As–As": 1}}, "neighbours_Å": "Se 2.42, Se 2.44, Se 2.46, Se 2.49, Se 2.62", "guest's_Bader_charge_e": 1.69, "cell's_moment_μB": 0, "lowest_empty_level": {"over_the_film's_valence_edge_eV": 0.13, "share_on_the_guest": 0.42}, "atoms_within_3.6_Å_of_the_guest_xyz": "Se 0.92 1.68 -1.48; Se -0.29 1.47 1.93; Se -0.96 -1.86 -1.30; Se 1.71 -1.18 1.38; Se -2.56 -0.36 -0.45"}, "cell 2": {"from_its_crystal_eV": -0.23, "charge_correction_in_that_eV": 1.48, "film's_bonds_changed": {"broken": {"As–Se": 5}, "made": {"As–Se": 6}}, "neighbours_Å": "Se 2.35, Se 2.40, Se 2.58, Se 2.66, Se 2.70, Se 2.78", "guest's_Bader_charge_e": 1.66, "cell's_moment_μB": 0, "lowest_empty_level": {"over_the_film's_valence_edge_eV": 0.03, "share_on_the_guest": 0.43}, "atoms_within_3.6_Å_of_the_guest_xyz": "Se 1.47 1.42 -1.16; Se 0.87 -2.08 -0.84; Se 1.35 0.28 2.18; Se -2.06 1.16 1.22; Se -1.63 0.63 -2.06; Se -1.29 -2.46 -0.01"}}}}, "charges_with_no_value": {"+1": "In r²SCAN a hole lies in the film, or in a new bond between its anions, in most or all of the cells.", "+3": "In r²SCAN a hole lies in the film, or in a new bond between its anions, in most or all of the cells."}, "doubts": ["Some of these results are doubtful; see the notes after them."], "notes_on_the_results": {"doubts": ["No lower charge than the stablest was tried.", "At charge 0 in cell 1, the guest binds to or undoes a flaw of the cell's own (As with 4 bonds, Se with 3 bonds), which may hold some of the charge, and may be rarer in a real film.", "At charge 0 in cell 2, the guest binds to or undoes a flaw of the cell's own (Se with 1 bonds, Se with 3 bonds), which may hold some of the charge, and may be rarer in a real film.", "At charge +2 in cell 1, the guest binds to or undoes a flaw of the cell's own (As with 4 bonds), which may hold some of the charge, and may be rarer in a real film.", "At charge +2 in cell 2, the guest binds to or undoes a flaw of the cell's own (Se with 1 bonds, Se with 3 bonds), which may hold some of the charge, and may be rarer in a real film.", "At charge +4 in cell 1, the guest binds to or undoes a flaw of the cell's own (As with 4 bonds), which may hold some of the charge, and may be rarer in a real film.", "At charge +4 in cell 2, the guest binds to or undoes a flaw of the cell's own (Se with 1 bonds, Se with 3 bonds), which may hold some of the charge, and may be rarer in a real film."]}, "run_times": ["the guest's starting places, by geometry alone, 2 runs: 9 to 10 s each on 4 vCPUs (AMD EPYC 9755).", "relaxations with a learned potential, and not DFT, 20 runs (106 atoms): 5 to 24 s each on one shared H100.", "relaxations at each charge, in r²SCAN at the searches' cutoff, in our DFT code, 2 runs (106 atoms): 212 to 270 s each on one H100.", "relaxations at each charge, in r²SCAN at the searches' cutoff, in our DFT code, 3 runs (106 atoms): 1,291 to 4,007 s each on 4 vCPUs (AMD EPYC 9755).", "single points in r²SCAN, then r²SCAN+rVV10, then PBEsol, with the search for lower states, in our DFT code, 10 runs (105 to 106 atoms): 141 to 2,164 s each on 8 vCPUs (AMD EPYC, AMD EPYC 9755).", "single points in HSE06, then DD-PBE0, with the search for lower states, in our DFT code, 2 runs (105 atoms): 23 to 62 s each on one H200.", "relaxations of the film with the guest taken out, in r²SCAN at the searches' cutoff, in our DFT code, 2 runs (105 atoms): 898 to 1,473 s each on 4 vCPUs (AMD EPYC 9755).", "single points in r²SCAN, with the search for lower states, in our DFT code, 2 runs (105 atoms): 442 to 650 s each on 8 vCPUs (AMD EPYC 9755).", "single points in HSE06, then DD-PBE0, with the search for lower states, in our DFT code, 8 runs (106 atoms): 53 to 103 s each on one H100.", "the free atom in r²SCAN, in our DFT code (1 atoms): 245 s on 8 vCPUs (AMD EPYC).", "the free atom in r²SCAN+rVV10, in our DFT code (1 atoms): 95 s on 8 vCPUs (AMD EPYC).", "the free atom in PBEsol, in our DFT code (1 atoms): 60 s on 8 vCPUs (AMD EPYC).", "the free atom in HSE06, in our DFT code (1 atoms): 80 s on 8 vCPUs (AMD EPYC).", "the free atom in DD-PBE0, in our DFT code (1 atoms): 165 s on 8 vCPUs (AMD EPYC 9755).", "the guest's own crystal, relaxed in r²SCAN, in our DFT code (2 atoms): 14 s on 8 vCPUs (AMD EPYC).", "the guest's own crystal, relaxed in r²SCAN+rVV10, in our DFT code (2 atoms): 18 s on 8 vCPUs (AMD EPYC).", "the guest's own crystal, relaxed in PBEsol, in our DFT code (2 atoms): 10 s on 8 vCPUs (AMD EPYC)."]}